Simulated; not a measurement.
{"title": "H₂O₂ breaking the Si–Si chain bond of (*Si)(*SiH)₂SiH, on Si(110), with one H on each top Si atom", "sort": "cleavage of a chain bond", "process": "chemical etching, by neutral molecules or atoms in a vacuum, with no ions, light or solvent", "equation": "(*Si)(*SiH)₂SiH + H₂O₂(g) → (*Si)(*SiH)SiH(OH) + *SiH(OH)", "notation": "A star marks an atom that is bound to the rest of the solid, a dot a dangling bond, and (g) one molecule or atom in the gas.", "surface": "Si(110), with one H on each top Si atom.", "molecules": ["H₂O₂, hydrogen peroxide"], "series": [{"series": "A molecule breaks one of a surface atom's bonds (the proton's relay: none; the surface: Si(110), with one H on each top Si atom; the site: 1; the bond: to *SiH (a chain bond); the atom's end groups: H; the atom's bonds to the solid: 3)", "what_changes": "the etchant", "here": "H₂O₂"}, {"series": "A molecule breaks one of a surface atom's bonds (the etchant: H₂O₂; the proton's relay: none; the surface: Si(110), with one H on each top Si atom; the site: 1; the atom's end groups: H; the atom's bonds to the solid: 3; the kind of bond: one to the solid)", "what_changes": "the bond", "here": "to *SiH (a chain bond)"}, {"series": "A molecule breaks one of a surface atom's bonds (the etchant: H₂O₂; the proton's relay: none; the surface: Si(110), with one H on each top Si atom; the site: 1; the bond: to *SiH (a chain bond); the atom's bonds to the solid: 3)", "what_changes": "the atom's end groups", "here": "H"}, {"series": "A molecule breaks one of a surface atom's bonds (the etchant: H₂O₂; the proton's relay: none; the atom's end groups: H; the atom's bonds to the solid: 3; the kind of bond: one to the solid)", "what_changes": "the surface and its site, and where an atom has unlike bonds the one that breaks", "here": "Si(110), with one H on each top Si atom; site 1; (*Si)(*SiH)₂SiH; bond to *SiH (a chain bond)"}], "method": {"slab": "The slab was cut from the bulk crystal, with 5 atomic layers and an H-capped back. The lowest layer and its H are held. For this record DFT relaxed all but the 24 held atoms of the slab's 84 (Si₆₀H₂₄), in a periodic cell of 11.53 by 10.87 Å at 90° (1.25 nm²) that is 22.5 Å high. The cell's sides and the held atoms' places were set beforehand, with our DFT code, another plane-wave PAW code.", "dft": "Plane-wave PAW DFT in VASP 6.6.1, with a cutoff of 500 eV, a 2×2 mesh of k-points shifted from Γ by 0.5 and 0.5 of a step, Gaussian smearing of 0.01 eV and a dipole correction. Each gas is one molecule in a box, at the same cutoff. The PAW datasets are VASP's H_GW, O_GW_new and Si, whose projectors are applied in real space on slabs. Structures were converged on r²SCAN+rVV10's own forces, to 0.03 eV/Å unless a doubt says otherwise, by our optimiser, in which a learned potential only chooses the next point. Each energy is then a single point from a fresh start, with its total moment held at a whole number. Where a closed shell on a slab had orbitals that polarise easily, or a narrow gap, a start with opposed moments was tried too, and a triplet if that won, if the gap was narrow or, in r²SCAN+rVV10, if one atom had filled and empty levels close together. A molecule with a small gap was tried at other total moments. Other methods began from r²SCAN+rVV10's moments, and on a slab kept an open shell's total. The lowest state is given, and that search can miss a lower one. The values in HSE06-D3(BJ), rev-vdW-DF2 and RPBE are such single points on r²SCAN+rVV10's structures, and not those methods' own minima or saddles. RPBE has no dispersion term, so can put a state that dispersion binds, as it does a large adsorbed molecule, far too high. Short launches in RPBE start each run, seed its spins, and print the charges of r²SCAN+rVV10's orbitals, which they then hold still. Their energies and forces, of which VASP can warn, aren't used. HSE06's exact exchange is on VASP's coarser grid (PRECFOCK = Fast), which by an estimate puts about 1% of such cases off by 0.02 to 0.05 eV, or over 10% of a small value.", "search": "Paths were searched with the potential PET-MAD (PET-MAD-S 1.6, learned from r²SCAN without spin), with D3(BJ) added. From 2 choices of reacting atoms it relaxed 80 poses with the bonds half made, tried to climb from 16 of them to saddles, and drove the bonds from 26 other starts, and found 0 paths. A path, or another reaction altogether, may exist. Beside those counts, a second search from 40 new starts, with another learned potential, offered DFT no further path. Paths that begin after some other reaction were refused. That was so for 6 of the first search's tries, so another reaction may come first. Products with no other broken bond were also sought from every side of the bond. A further try sought open lines along which to lead the etchant to the bond, but none looked promising in PET-MAD, so DFT followed none.", "zero_point_terms": "They are harmonic, from the vibrations of 14 atoms at and around the reacting bonds, with all the others held. DFT's are from central differences of 0.03 Å, which soften the turning of an X–H, so that a free H₂'s or HF's reads up to about 200i cm⁻¹. "}, "known_errors": ["Where 17 saddles from the same search were set against experiments, mostly for small molecules on silicon and metals, r²SCAN+rVV10's energy from the gas was off by 0.38 eV on average (70% of their mean size), and too low in 16. Against seven measured activation energies of eliminations from silanes, halodisilanes and germanes in the gas, r²SCAN+rVV10 with zero-point terms was off by 0.18 eV on average (8%), and missed our mark on the changes between like reactions (0.28 eV off, or about 100% of their mean size). On those molecules ωB97M-V (7%) and CCSD(T) (5%) met our marks. The highest step of one atom's removal didn't predict the measured activation energies of eight whole etches of Si and SiO₂, and missed our mark. Three of those, all by halogens or their atoms, had a stage for which no path to a stable product was found, and the other five were off by 0.8 eV on average (about 80%). These checks, and any counts of repeated searches, are from calculations in our DFT code, another code. The quickest 26 of 28 steps that were searched afresh in both codes had the same sort of outcome, though in one a search found only a part of the path. Their r²SCAN+rVV10 barriers and other energies differed by a mean 0.018 eV (under 2%), and by at most 0.05 eV but for two reaction energies (0.13 and 0.28 eV), whose searches probably found different products. The other 2 weren't compared.", "In a random 44 steps with a whole barrier, a harder search from another seed moved that by a mean 0.04 eV (3%), and lowered no highest saddle by over 0.05 eV, but in two it found only a barrier 0.3 or 0.5 eV (5 or 48%) higher. Of eight with a partial or stray path, it lowered one by 1.05 eV (75% of those barriers' mean). Of 11 with no barrier, it gave a saddle in one. ", "Energies are electronic ones, extrapolated to no smearing, with no zero-point, thermal or entropy terms and no spin–orbit coupling. They hold for this slab and coverage, and the slab's size wasn't varied for this case."], "doubts": ["In this step both of the molecule's halves form new bonds. A step in which one atom is taken and the rest escapes as a radical wasn't searched, and may be easier."], "reacting_bonds": {"mechanism_searched": "The reacting Si atom gains OH, and the Si atom from which it parts gains OH.", "where_the_product's_search_began": "directly", "bonds_to_form": ["Si49–O85", "Si58–O86"], "bonds_to_break": ["O85–O86", "Si49–Si58"]}, "outcome": "No path for this step was found, so the barrier is unknown. The search ended thus: “The search with the potential found no path.” The product is the lowest that a separate search with the potential found, relaxed by DFT. But a freer search for the etchant's first reaction there, which has a record of its own, did find a path on which this bond parts.", "values": [{"quantity": "barrier", "definition": "No path was found.", "eV": null}, {"quantity": "reaction energy", "definition": "The energy of the surface after the step less that of the reactants apart. It's negative where the step releases energy.", "eV": {"r²SCAN+rVV10": -4.08, "HSE06-D3(BJ)": -3.93, "rev-vdW-DF2": -3.77, "RPBE": -2.99}, "agreement": "The slab's 3 methods with dispersion agree on the sign, and span 0.31 eV, or 8% of r²SCAN+rVV10's value. RPBE, without dispersion, has the same sign as r²SCAN+rVV10.", "zero_point_term_to_add_eV": {"r²SCAN+rVV10": 0.08}}], "states": {"about": "All of these are r²SCAN+rVV10's, unless a key names another method. An atom's number is its place in the cell, and a bonded neighbour is any atom within about 1.3 times the sum of the covalent radii, which at a saddle can be a mere contact. Energies count from the surface before the step, with any arriving gas far away. Stiff vibrations are the harmonic ones above 1300 cm⁻¹, of the atoms around the reacting bonds alone. A slab's gap and edges are those of the whole thin slab at its k-points, surface states and underside included, so they aren't the material's own. Those points omit Γ, so they can overstate even the slab's gap, and serve only to compare states. Where a molecule has no bound empty level, its LUMO is a state of its box. The dipole is the whole cell's, and is positive where its positive end is on top. Bader's charges are left out where their basins were doubtful, and on a slab with covalent bonds between like atoms, where their signs can mislead. Hirshfeld's are on another scale, and are usually several times smaller. ", "in_order": [{"state": "the surface before the step", "is": "a minimum", "lengths_Å": {"Si49–Si58": 2.34}, "stiff_vibrations_per_cm": [2144, 2144, 2147, 2151], "bonded_neighbours_Å": {"Si49": "H73 1.49, Si56 2.34, Si58 2.34, Si46 2.35", "Si58": "H82 1.49, Si49 2.34, Si51 2.34, Si40 2.35"}, "hirshfeld_charges_e": {"Si49": 0.07, "Si58": 0.07}, "gap_eV": {"r²SCAN+rVV10": 2.07, "HSE06-D3(BJ)": 2.51}, "band_edges_from_the_vacuum_eV": {"r²SCAN+rVV10": {"highest_filled": -5.31, "lowest_empty": -3.23}, "HSE06-D3(BJ)": {"highest_filled": -5.55, "lowest_empty": -3.04}}, "dipole_e_Å": 0.0}, {"state": "the arriving gas", "is": "a molecule of H₂O₂", "lengths_Å": {"O85–O86": 1.45}, "stiff_vibrations_per_cm": [1326, 1430, 3721, 3733], "bonded_neighbours_Å": {"O85": "H87 0.97, O86 1.45", "O86": "H88 0.97, O85 1.45"}, "hirshfeld_charges_e": {"O85": -0.16, "O86": -0.16}, "homo_lumo_gap_eV": {"r²SCAN+rVV10": 5.91, "HSE06-D3(BJ)": 7.35}}, {"state": "the surface after the step", "is": "a minimum", "energy_eV": -4.08, "lengths_Å": {"Si49–O85": 1.67, "Si58–O86": 1.65, "O85–O86": 2.58, "Si49–Si58": 3.8}, "stiff_vibrations_per_cm": [2143, 2170, 2207, 2211, 3602, 3723], "bonded_neighbours_Å": {"Si49": "H73 1.48, O85 1.67, Si56 2.34, Si46 2.34", "Si58": "H82 1.48, O86 1.65, Si40 2.35, Si51 2.35", "O85": "H87 0.97, Si49 1.67", "O86": "H88 0.97, Si58 1.65"}, "hirshfeld_charges_e": {"Si49": 0.22, "Si58": 0.22, "O85": -0.25, "O86": -0.29}, "gap_eV": {"r²SCAN+rVV10": 2.05, "HSE06-D3(BJ)": 2.48}, "band_edges_from_the_vacuum_eV": {"r²SCAN+rVV10": {"highest_filled": -5.28, "lowest_empty": -3.23}, "HSE06-D3(BJ)": {"highest_filled": -5.53, "lowest_empty": -3.05}}, "dipole_e_Å": 0.01}]}, "structures": {"about": "Positions in Å of the reacting groups and the atoms that hold them, with the vacuum along +z. The minima and saddles are r²SCAN+rVV10's. The slab is periodic in its plane, so two bonded atoms may be printed a cell apart.", "the surface before the step": "Si40 7.69 6.80 12.96; Si46 5.77 2.72 12.96; Si49 5.77 4.09 14.87; Si51 9.61 4.09 14.87; Si56 3.84 5.43 14.87; Si58 7.69 5.43 14.87; H73 5.76 3.21 16.08; H82 7.69 6.30 16.08", "the surface after the step": "Si40 7.72 6.84 12.95; Si46 5.73 2.67 12.93; Si49 5.25 3.54 15.05; Si51 9.58 4.10 14.89; Si56 3.87 5.43 14.91; Si58 8.17 5.97 15.08; H73 4.27 2.56 15.59; H82 9.16 6.95 15.60; O85 6.49 3.50 16.17; O86 6.91 6.04 16.14; H87 6.83 2.62 16.39; H88 6.74 5.19 16.57"}, "run_times": ["search for the step's paths with the learned potential PET-MAD and D3(BJ), 2 runs (88 atoms): 2,946 to 5,400 s each on 16 vCPUs (AMD EPYC).", "starts for a second search with the learned potential PET-MAD and D3(BJ), 2 runs (88 atoms): 253 to 267 s each on 8 vCPUs (AMD EPYC).", "searches for saddles and their ends with a learned potential, and not DFT, 2 runs (88 atoms): 85 to 225 s each on one shared H100.", "search for the lowest product with the learned potential PET-MAD and D3(BJ) (88 atoms): 371 s on 16 vCPUs (AMD EPYC).", "single points of a molecule or a capped cluster in HSE06-D3(BJ), ωB97M-V, r²SCAN+rVV10, in a triple-zeta basis, in PySCF, 4 runs (4 to 24 atoms): 19 to 393 s each on 8 vCPUs (AMD EPYC, Intel Xeon).", "CCSD(T) of a molecule or a capped cluster in a triple-zeta basis, with MP2 in a quadruple-zeta one, in PySCF, 2 runs (4 to 20 atoms): 10 to 346 s each on 8 vCPUs (AMD EPYC).", "CCSD(T) of a molecule or a capped cluster in a triple-zeta basis, with MP2 in a quadruple-zeta one, in PySCF, 2 runs (24 atoms): 640 to 916 s each on 16 vCPUs (AMD EPYC, Intel Xeon).", "search for open lines to the bond with the learned potential PET-MAD and D3(BJ) (88 atoms): 458 s on 16 vCPUs (Intel Xeon).", "search for an intact product with the learned potential PET-MAD and D3(BJ) (88 atoms): 399 s on 16 vCPUs (Intel Xeon)."]}